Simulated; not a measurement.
{"formula": "PbCo2(AsO4)2", "space_group": "R-3", "property": "effective masses", "method": {"name": "r²SCAN+U without spin–orbit coupling or phonons, as the bare bands' conductivity masses, averaged over each edge's carriers at 300 K", "program": "The DFT code and BoltzTraP2 26.3.1"}, "notes": ["A carrier's mass is the harmonic mean over directions.", "The distance to the next band is the least at one k-point, among the states within 0.1 eV of the edge.", "The masses are averaged over magnetic domains.", "Spin–orbit coupling on its heavy atoms can change the masses markedly.", "The moments are held in their order, which a real crystal may have lost at 300 K. Another order, even of nearly the same energy, can halve or double a heavy mass.", "Values are capped at 50 mₑ. A heavier mass is only rough, and the interpolation's noise can make it far too light.", "These masses can depend strongly on the U, and with the same U two codes differed by a quarter in one of our tests. Real carriers in such a crystal may hop as small polarons, which are left out.", "The remaining notes are on the crystal's structure and ground state.", "In our tests on oxides, the gap in r²SCAN with a U missed measured ones by 0.5 eV on average, and was about as often too wide as too narrow.", "With spin–orbit coupling a gap in r²SCAN+U is usually too narrow, so it needn't be nearer the real one than the gap without.", "r²SCAN+U can choose the wrong magnetic order, or give one to a crystal that really has none."], "caution": "Some of these results are doubtful; see the notes after them.", "structure": {"cell": {"a": 4.999, "c": 22.245}, "sites": [["Pb", "3a", 0, 0, 0], ["Co", "6c", 0, 0, 0.1716], ["As", "6c", 0, 0, 0.4206], ["O", "6c", 0, 0, 0.3459], ["O", "18f", -0.0014, 0.349, 0.7786]], "relaxed_in": "r²SCAN+U (U = 2.3 eV on Co)", "starting_structure": "a calculated one from the Open Quantum Materials Database"}, "values": {"electron_mass_mₑ": 0.68, "electron_masses_by_direction_mₑ": {"in the ab plane": 0.62, "along c": 0.83}, "electron_density_of_states_mass_mₑ": 0.65, "effective_density_of_conduction_states_at_300_K_per_cm3": 1.3e+19, "distance_to_the_next_conduction_band_of_its_spin_eV": 0.15, "hole_mass_mₑ": 13, "hole_masses_by_direction_mₑ": {"in the ab plane": 8.8, "along c": "over 50"}, "hole_density_of_states_mass_mₑ": 14, "effective_density_of_valence_states_at_300_K_per_cm3": 1.3e+21, "distance_to_the_next_valence_band_of_its_spin_eV": 0.0}, "ground_state": {"method": "r²SCAN+U", "program": "dft", "energy_above_hull_meV_per_atom": 12, "magnetic_order": "antiferromagnetic"}, "notes_on_the_results": {"notes": ["Holes: 8.81 mₑ in the ab plane and 1600 along c, with a harmonic mean of 13.2. Their density-of-states mass, with all bands and valleys, is 14.0 mₑ. At the edge's own wavevector, the next band of its spin lies 0.48 eV lower. Among the states within 0.1 eV of the edge, that vertical distance falls to zero.", "The magnetic cell is twice as large as the crystal's primitive cell. That folds the bands, so the next band can be the same one, brought from another wavevector."], "on_the_method": {"known_error": "We have no test on magnets or on bands as narrow as its holes', whose masses depend strongly on the functional and the U, and whose real carriers often hop as small polarons."}}, "run_times": {"this_property": ["r²SCAN+U single point with band energies, 5 runs (26 atoms, 128 k-points, spin-polarised): from 66 s (bands at 91 k-points) to 3.8 min (bands at 320 k-points) on 16 vCPUs (Intel Xeon), summing to 11 min.", "BoltzTraP2, band interpolation and Boltzmann transport (26 atoms, 12 bands, 605 irreducible k-points): 8 s on 4 vCPUs (AMD EPYC).", "Together these used 2.8 vCPU-hours."]}}